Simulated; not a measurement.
{"material": "amorphous Hf₆₀Ta₂₉Al₁₁ oxide", "nominal_atomic_percent": {"Al": 3.56, "Hf": 19.42, "O": 67.64, "Ta": 9.39}, "how_its_cells_were_made": "The learned potential PET-MAD-S 1.6 cooled 6 melts of about 100 atoms (starting temperature 4300 to 4500 K) at 96 to 99 K/ps, with its pressure corrected to DFT's, to 45% of their starting temperature, and then to 300 K in a few ps. VASP, in r²SCAN+rVV10 without spin, then relaxed each glass's atoms and volume at 0 K. Springs kept the hot anions from pairing. So fast a quench leaves more disorder than a real glass has, and the composition may really crystallise or unmix.", "cell": "Number 6 of 6. One cell's values scatter about the glass's.", "atoms_in_the_cell": {"Al": 4, "Hf": 19, "O": 69, "Ta": 10}, "structure": {"method": "A learned potential's quench, last relaxed in r²SCAN+rVV10 by our DFT code.", "cubic_cell_side_angstrom": 10.866, "positions_angstrom": {"Al": [[5.2, 5.16, 4.16], [1.83, 1.13, 9.29], [4.08, 10.15, 10.47], [6.81, 0.54, 2.03]], "Hf": [[10.64, 4.95, 1.95], [5.37, 2.32, 3.78], [2.7, 0.5, 5.91], [7.11, 1.54, 9.49], [7.42, 3.99, 6.42], [1.43, 7.37, 3.49], [1.22, 3.21, 7.12], [5.74, 0.37, 6.77], [1.43, 4.65, 9.83], [6.78, 8.69, 8.43], [5.26, 4.54, 0.59], [1.21, 6.6, 6.71], [1.25, 8.04, 0.3], [6.85, 9.4, 4.3], [4.04, 7.23, 9.59], [10.42, 2.24, 0.16], [9.26, 2.17, 3.18], [10.49, 9.6, 5.23], [4.3, 7.9, 6.28]], "O": [[6.31, 3.87, 4.68], [7.52, 2.07, 7.29], [2.84, 4.04, 8.26], [2.81, 10.71, 3.92], [1.65, 5.32, 3.05], [0.38, 6.89, 1.69], [8.01, 8.11, 0.88], [2.43, 7.52, 5.24], [1.64, 4.73, 5.7], [5.33, 9.03, 9.87], [5.58, 8.78, 1.99], [3.38, 3.51, 10.78], [10.16, 5.34, 10.47], [9.83, 0.61, 4.56], [8.92, 9.77, 9.73], [0.03, 3.44, 3.47], [6.81, 10.69, 8.43], [8.97, 1.97, 9.74], [9.34, 3.36, 1.49], [4.92, 6.72, 0.58], [8.63, 2.87, 5.07], [8.68, 8.61, 4.95], [5.35, 7.34, 8.01], [4.98, 6.39, 5.3], [7.27, 2.03, 2.86], [7.91, 10.12, 2.61], [10.74, 8.18, 6.95], [7.06, 0.38, 0.32], [0.18, 7.92, 9.51], [2.7, 8.36, 2.21], [4.82, 8.93, 4.43], [7.19, 5.56, 0.24], [9.37, 10.42, 7.07], [5.53, 0.22, 3.21], [6.05, 3.17, 10.13], [1.41, 1.24, 0.31], [3.5, 0.86, 9.93], [7.22, 0.33, 5.35], [10.73, 6.67, 4.83], [0.75, 10.62, 9.02], [8.97, 5.68, 2.9], [2.84, 7.2, 7.75], [0.57, 5.15, 8.0], [2.88, 8.89, 10.32], [4.61, 1.51, 5.45], [4.8, 5.25, 9.57], [4.03, 10.09, 6.83], [7.11, 7.4, 3.54], [3.9, 3.93, 3.98], [2.28, 6.35, 10.44], [3.92, 10.86, 1.27], [5.21, 1.76, 8.23], [9.62, 0.83, 1.49], [1.16, 10.27, 6.21], [10.65, 9.36, 0.9], [2.4, 2.31, 2.62], [1.73, 2.26, 5.31], [6.35, 9.04, 6.44], [5.57, 4.23, 7.17], [4.89, 2.65, 1.75], [10.33, 2.27, 6.99], [0.35, 8.99, 3.57], [8.25, 7.35, 8.84], [5.72, 5.42, 2.48], [8.12, 4.55, 8.37], [8.19, 5.75, 5.85], [2.34, 1.54, 7.62], [0.82, 2.7, 9.25], [0.9, 3.81, 0.73]], "Ta": [[4.65, 3.56, 8.59], [1.95, 3.67, 4.01], [3.14, 1.88, 0.97], [6.49, 7.2, 1.67], [8.84, 6.71, 4.45], [3.92, 9.7, 2.9], [8.97, 1.27, 6.24], [8.92, 9.86, 0.82], [10.41, 9.37, 8.51], [8.48, 5.71, 9.72]]}}, "density": {"method": "The volume that VASP's r²SCAN+rVV10 gave after the learned potential's quench.", "known_error": "It was 4% from the measured density (root mean square) in 45 oxide glasses and dense films.", "g_per_cm3": 8.3}, "thermal_conductivity": {"method": "Calculated by the harmonic theory of Allen and Feldman, in r²SCAN+rVV10 without spin, by our plane-wave PAW DFT code. That relaxed the cell's atoms again at its volume, to 0.003 eV/Å, and found its force constants by perturbation theory, at 500 eV and Γ. They were interpolated to 4×4×4 wavevectors, with the long-ranged forces of the Born charges. A mode's diffusivity sums its couplings to the others by the heat flux, and we gave that sum's delta function a Gaussian's standard deviation of 1.1 meV, which is four spacings of the lower half of the modes. The modes have Bose–Einstein statistics, and the structure is frozen at every temperature. Anharmonicity, the long free paths of sound waves, any electrons' heat and a film's interfaces are left out.", "known_error": "It usually reads low, and it failed its check on films. For about 55 bulk oxide glasses at room temperature, it gave a median 0.8 of the measured value, and 0.65 to 1.1 for eight in ten. About a quarter of those were measured as diffusivities, which we multiplied by our own heat capacities. For 19 oxide and nitride films the median was 0.8 too, but that range was 0.5 to 1.6, and it predicted the changes between one laboratory's films no better than assuming none. In–Zn and In–Ga–Zn oxides read 0.45 to 0.75, and no oxide of Hf or Zr could be checked. Other temperatures are nearly unchecked, and the cold values can be much lower still, as Si₃N₄'s was at 100 K.", "at_300_k_w_per_m_k": 0.785, "along_x_y_and_z_at_300_k_w_per_m_k": [0.75, 0.79, 0.814], "by_temperature_w_per_m_k": {"100 K": 0.393, "150 K": 0.537, "200 K": 0.645, "250 K": 0.726, "300 K": 0.785, "400 K": 0.861, "500 K": 0.905, "600 K": 0.932}}, "dielectric_response": {"method": "Perturbation theory in r²SCAN+rVV10 by our DFT code, on a shifted 2×2×2 mesh, with the ions' part from the harmonic modes at Γ. One soft mode can dominate that part in a cell.", "known_error": "These weren't themselves checked against measurements. In 356 oxide cells both constants were a median 2% above those of a method in VASP, whose static constant erred by about 25% against measured oxides. That one was 1.6 to 1.8 times too high for five of nine films with much La or Zr, and only 0.4 to 0.6 of the four highest measured constants, those of Nb₂O₅, SrTa₂O₆, LaLuO₃ and a bismuth borate.", "electronic_dielectric_constant": 4.21, "static_dielectric_constant": 17.5, "mean_born_charges_e": {"Al": 3.03, "Hf": 5.12, "O": -2.44, "Ta": 5.89}}, "run_times": ["r²SCAN+rVV10 relaxation, perturbation theory with a field and Allen–Feldman sums in our DFT code (102 atoms): 751 s on 16 vCPUs (AMD EPYC)."]}